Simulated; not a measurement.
{"formula": "Ag2HgGeS4", "space_group": "Pc", "property": "piezoelectric response", "method": {"name": "r²SCAN, from the Berry phases and stresses of strained cells, the Born charges and the vibrations at Γ, at 0 K", "program": "dft", "known_error": "In our tests of r²SCAN on three crystals like wurtzite, d₃₃ was 2 to 20% from the measured one, and a soft crystal's coefficients, or those whose electrons' and atoms' parts largely cancel, can be much further off."}, "notes": ["The coefficients are the independent ones of one domain, in Voigt's notation, with x along a and y in the plane of a and b. e is for a held strain, and d for a free crystal.", "The values leave out spin–orbit coupling.", "The remaining notes are on the crystal's structure and ground state.", "r²SCAN puts Cu's and Ag's filled d levels too high, so such a compound's gap is typically 0.6 to 1.1 eV too narrow, and can close."], "values": {"largest_longitudinal_e_C_per_m2": 0.49, "largest_longitudinal_d_pC_per_N": 12.3, "largest_shear_d_pC_per_N": 20.8, "size_of_hydrostatic_d_pC_per_N": 2.3, "largest_longitudinal_g_mV_m_per_N": 97.9, "largest_thickness_coupling_k2_percent": 2.2, "largest_shear_thickness_coupling_k2_percent": 6.7, "largest_clamped_film_e31f_C_per_m2": 0.61, "largest_harvesting_figure_GPa": 3.2, "e_C_per_m2": {"e11": -0.49, "e12": 0.36, "e13": 0.34, "e15": 0.06, "e24": -0.07, "e26": 0.26, "e31": 0.02, "e32": -0.03, "e33": 0.01, "e35": 0.22}, "d_pC_per_N": {"d11": -12.1, "d12": 8.1, "d13": 6.3, "d15": 4.8, "d24": -5.1, "d26": 20.1, "d31": 0.2, "d32": -0.7, "d33": 0.4, "d35": 15.5}, "elastic_constants_GPa": {"C11": 93.7, "C12": 46.7, "C13": 42.1, "C22": 77.5, "C23": 47.2, "C33": 73.1, "C44": 12.9, "C55": 14.2, "C66": 12.9, "C15": 1.0, "C25": 0.1, "C35": 0.6, "C46": -0.4}}, "structure": {"cell": {"a": 6.661, "b": 6.928, "c": 10.405, "beta": 129.46}, "sites": [["Ag", "2a", 0, 0.1512, 0], ["Ag", "2a", 0.2283, 0.317, 0.7537], ["Hg", "2a", 0.7211, 0.3116, 0.2383], ["Ge", "2a", 0.491, 0.1822, 0.4975], ["S", "2a", 0.1596, 0.1835, 0.5001], ["S", "2a", 0.3676, 0.3322, 0.267], ["S", "2a", 0.6081, 0.1179, 0.9922], ["S", "2a", 0.8278, 0.3295, 0.7285]], "relaxed_in": "r²SCAN", "starting_structure": "a calculated one from the Materials Project"}, "ground_state": {"method": "r²SCAN", "program": "dft", "energy_above_hull_meV_per_atom": 0, "magnetic_order": "none"}, "notes_on_the_results": {"notes": ["The longitudinal e is largest in size along (x, y, z) = (−1.00, 0.00, 0.04), at +0.49 C/m². Of that, −0.66 comes from the electrons with the atoms held, and +1.15 from the atoms' shifts.", "A plate's most nearly longitudinal thickness vibration has a coupling k² of up to 2.2%, with the plate's normal along (x, y, z) = (−1.00, 0.00, 0.06). Along it, the static permittivity with the cell held is 12.9, and the stiffness against stretching is 93 GPa. A shear thickness vibration's k² is up to 6.7%, with the normal along (x, y, z) = (0.87, 0.00, 0.50). Its motion is along (x, y, z) = (−0.40, 0.00, 0.92), with an e of 0.38 C/m² in size and a stiffness at zero field of 18.1 GPa. The static permittivity along that normal is 12.4.", "In a film that its substrate holds in the plane, the transverse coefficient e₃₁,f, which is the charge on its faces for a stretch in the plane, is up to 0.61 C/m² in size, with the film's normal along (x, y, z) = (−1.00, 0.00, 0.04). With that normal, e₃₁,f is −0.61 C/m² for a stretch along (x, y, z) = (0.00, 1.00, 0.00), against −0.56 for one across that. Of the −0.61, +0.63 comes from the electrons with the atoms held, and −1.24 from the atoms' shifts. The harvesting figure e₃₁,f²/ε is up to 3.2 GPa, with the normal along (x, y, z) = (−1.00, 0.00, 0.04), where the film's relative permittivity is 13.2.", "In size, the largest longitudinal d is 12.3 pC/N, along (x, y, z) = (−1.00, 0.00, 0.06). The largest voltage coefficient g of a plate with electrodes on its faces, which is d over the free crystal's permittivity, both along its normal, is 97.9 mV m/N, along (x, y, z) = (−1.00, 0.00, 0.06). The largest shear coefficient of any cut is 20.8 pC/N in size, with the field along b, and the shear in a plane that contains the field. The hydrostatic coefficient, which is the polarisation that an equal pressure on all sides gives, is 2.3 pC/N in size."]}, "run_times": {"this_property": ["r²SCAN DFPT Γ-point phonons, permittivity and Born charges with their ground state (16 atoms, 72 k-points, 294-point k-mesh for the density and further k-points of its own for the field's response): 9.4 min on 16 vCPUs (Intel Xeon).", "r²SCAN single point with Berry-phase polarisation, 9 runs (16 atoms, 294 k-points): 86 s to 3.7 min each on 16 vCPUs (AMD EPYC), summing to 25 min.", "Together these used 9.2 vCPU-hours."]}}